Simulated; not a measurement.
{"material": "PbZrO₃/Ba₀.₅Ca₀.₅HfO₃ on PbZrO₃(001)", "family": "junctions of perovskite oxides", "design": {"substrate": "PbZrO3", "face": "001", "first": "PbZrO3", "second": "Ba0.5Ca0.5HfO3"}, "junction": "PbZrO₃/Ba₀.₅Ca₀.₅HfO₃ on PbZrO₃(001)", "structure": "perovskite", "substrate": "PbZrO₃", "face": "(001)", "method": {"program": "dft", "version": "0.2.0 for most permittivities and relaxations of superlattices", "settings": "PAW at 520 eV. Each layer is relaxed in r²SCAN as a strained bulk crystal. Its band edges are those of a dielectric-dependent hybrid, which is PBE0 with its share of exact exchange set once to the inverse of the layer's electronic permittivity in r²SCAN. r²SCAN adds the shifts from a finer k-mesh and from spin–orbit coupling. The potentials at the atoms of an r²SCAN superlattice line up the two layers, whose middles are held while the interfaces relax, and the barriers are the mean of its two interfaces'."}, "check_against_measurements": {"summary": "The barrier for holes was compared with five measured junctions (Schafranek et al., 2011; Treske et al., 2015; Baniecki et al., 2017; Kim et al., 2019; Hoffmann et al., 2026), which are too few for a verdict. Two of the five are photoemission values that their authors think 0.3 and 0.4 eV too small, and two more junctions were left out since laboratories disagree. Its mean error was 0.58 eV in a value, more than the measured values' mean size of 0.34 eV, and 0.43 eV in a change between two junctions, which beats predicting no change (0.73 eV) only through one of the five. Two barriers calculated as 1.1 eV were measured as 0.16 and 0.30 eV, and one calculated as −0.54 eV as 0.15 eV. HSE06, which hadn't been chosen beforehand, did better on the same five, with 0.37 eV in a value and 0.16 eV in a change. The barrier for electrons did worse than predicting no change, with a mean error of 1.2 eV on six junctions, whose values were derived from valence offsets and gaps, or from tunnelling fits that their authors call underestimates (Kim et al., 2017 and 2019; Cho et al., 2021). Alloys and the gaps are unchecked.", "properties": {"barrier for holes": {"bar": "missed, with too few cases, an error in a change of 0.43 eV, against a bar of 0.35 and 0.73 for predicting no change, and an error in a value of 0.58 eV, against a bar of 0.17", "least_change_taken_as_resolved": "0.75 eV"}}, "failed": {"barrier for electrons": "an error in a change of 0.83 eV, against a bar of 0.13 and 0.27 for predicting no change"}}, "warnings": "An alloy is one small ordered cell, the interfaces are undoped, and the atoms don't vibrate. Whether a layer could be grown, or would relax its strain, separate or take another structure, is untested. Each bulk layer keeps a centre of inversion, so a ferroelectric is calculated unpolarised. The superlattice's free planes can polarise. In five junctions with a titanate, barring their moves in the plane changed the r²SCAN line-up by up to 0.05 eV. Relaxed in the DFT code's r²SCAN, eleven alloys' lattice constants lay from 0.1% below to 0.8% above the interpolated ones, so an alloy's strains can be out by that much. Two B cations in equal amounts are in rock-salt order, whose gap may be far from a random alloy's. The layers share an AO plane at one interface and a BO₂ plane at the other, and the barriers are the mean of the two. Those planes leave no charge even where the cations' valences differ, so any electron gas is left out.", "definitions": "The barrier for electrons is the second layer's conduction edge less the first's, and that for holes is the first's valence edge less the second's. Of the four methods, the last is the result, and the only one that the check against measurements speaks of. The substrate only sets the lattice in the plane. Strain is positive under tension, against a lattice that in an alloy is interpolated linearly between calculated ones.", "barriers_from_the_first_layer_into_the_second_eV": {"r²SCAN": {"electrons": 0.722, "holes": 0.634}, "HSE06": {"electrons": 0.892, "holes": 0.901}, "dielectric-dependent hybrid": {"electrons": 1.094, "holes": 1.213}, "that hybrid with spin–orbit coupling": {"electrons": 1.393, "holes": 1.19}}, "calculated_alignment": "straddling (type I)", "layers": [{"material": "PbZrO₃", "is_an_ordered_model_of_an_alloy": false, "strains_along_the_cell_vectors_in_the_plane_percent": [0.0, 0.0], "principal_strains_in_the_plane_percent": [0.0, 0.0], "strain_along_the_growth_percent": -0.1, "mean_bonds_A": {"Zr–O": 2.107}, "mean_B_O_B_angles_degrees": {"in the plane": 157.4, "across the plane": 157.4}, "electronic_permittivity_r2scan": 5.93, "share_of_exact_exchange": 0.169, "orbitals_of_the_edges_r2scan": {"valence": {"O 2p": 0.764, "Pb 6s": 0.226, "Pb 6p": 0.005}, "conduction": {"O 2s": 0.13, "O 2p": 0.056, "Zr 4s": 0.01, "Zr 5s": 0.012, "Zr 4d": 0.181, "Pb 6p": 0.611}}, "gap_eV": {"r²SCAN": 3.12, "HSE06": 3.706, "dielectric-dependent hybrid": 3.826, "that hybrid with spin–orbit coupling": 3.495}, "structure_before_relaxing_A": {"symbols": ["O", "O", "O", "O", "O", "O", "O", "O", "O", "O", "O", "O", "Zr", "Zr", "Zr", "Zr", "Pb", "Pb", "Pb", "Pb"], "cell": [[5.846, 0.0, 0.0], [0.0, 5.846, 0.0], [0.0, 0.0, 8.267]], "positions": [[1.31535, 1.60765, -0.206687], [4.23835, 1.31535, 0.206687], [1.60765, 4.53065, -0.206687], [4.53065, 4.23835, 0.206687], [0.292283, 0.0, 2.06675], [2.630717, 2.923, 2.06675], [1.31535, 1.60765, 4.340187], [4.23835, 1.31535, 3.926813], [1.60765, 4.53065, 4.340187], [4.53065, 4.23835, 3.926813], [-0.292283, 0.0, 6.20025], [3.215283, 2.923, 6.20025], [0.0, 0.0, 0.0], [2.923, 2.923, 0.0], [0.0, 0.0, 4.1335], [2.923, 2.923, 4.1335], [2.923, 0.0, 2.06675], [0.0, 2.923, 2.06675], [2.923, 0.0, 6.20025], [0.0, 2.923, 6.20025]]}, "structure_after_relaxing_A": {"symbols": ["O", "O", "O", "O", "O", "O", "O", "O", "O", "O", "O", "O", "Zr", "Zr", "Zr", "Zr", "Pb", "Pb", "Pb", "Pb"], "cell": [[5.846, 0.0, 0.0], [0.0, 5.846, 0.0], [0.0, 0.0, 8.258414]], "positions": [[1.268742, 1.652184, 7.945999], [4.191742, 1.270816, 0.312415], [1.654258, 4.575184, 7.945999], [4.577258, 4.193816, 0.312415], [0.409885, 0.046191, 2.064603], [2.513115, 2.969191, 2.064603], [1.268742, 1.652184, 4.441622], [4.191742, 1.270816, 3.816792], [1.654258, 4.575184, 4.441622], [4.577258, 4.193816, 3.816792], [5.436115, -0.046191, 6.19381], [3.332885, 2.876809, 6.19381], [0.0, -0.0, 0.0], [2.923, 2.923, 0.0], [0.0, -0.0, 4.129207], [2.923, 2.923, 4.129207], [2.966443, -0.073087, 2.064603], [-0.043443, 2.849913, 2.064603], [2.879557, 0.073087, 6.19381], [0.043443, 2.996087, 6.19381]]}}, {"material": "Ba₀.₅Ca₀.₅HfO₃", "is_an_ordered_model_of_an_alloy": true, "strains_along_the_cell_vectors_in_the_plane_percent": [1.25, 1.25], "principal_strains_in_the_plane_percent": [1.25, 1.25], "strain_along_the_growth_percent": -0.04, "mean_bonds_A": {"Hf–O": 2.097}, "mean_B_O_B_angles_degrees": {"in the plane": 160.1, "across the plane": 156.0}, "electronic_permittivity_r2scan": 4.22, "share_of_exact_exchange": 0.237, "orbitals_of_the_edges_r2scan": {"valence": {"O 2p": 0.991}, "conduction": {"O 2p": 0.028, "Hf 5d": 0.971}}, "gap_eV": {"r²SCAN": 4.476, "HSE06": 5.499, "dielectric-dependent hybrid": 6.134, "that hybrid with spin–orbit coupling": 6.079}, "structure_before_relaxing_A": {"symbols": ["O", "O", "O", "O", "O", "O", "O", "O", "O", "O", "O", "O", "Hf", "Hf", "Hf", "Hf", "Ba", "Ca", "Ba", "Ca"], "cell": [[5.846, 0.0, 0.0], [0.0, 5.846, 0.0], [0.0, 0.0, 8.105506]], "positions": [[1.31535, 1.60765, -0.202629], [4.23835, 1.31535, 0.202629], [1.60765, 4.53065, -0.202629], [4.53065, 4.23835, 0.202629], [0.292312, 0.0, 2.026377], [2.630688, 2.923, 2.026377], [1.31535, 1.60765, 4.255383], [4.23835, 1.31535, 3.850124], [1.60765, 4.53065, 4.255383], [4.53065, 4.23835, 3.850124], [-0.292312, 0.0, 6.07913], [3.215312, 2.923, 6.07913], [0.0, 0.0, 0.0], [2.923, 2.923, 0.0], [0.0, 0.0, 4.052753], [2.923, 2.923, 4.052753], [2.923, 0.0, 2.026377], [0.0, 2.923, 2.026377], [2.923, 0.0, 6.07913], [0.0, 2.923, 6.07913]]}, "structure_after_relaxing_A": {"symbols": ["O", "O", "O", "O", "O", "O", "O", "O", "O", "O", "O", "O", "Hf", "Hf", "Hf", "Hf", "Ba", "Ca", "Ba", "Ca"], "cell": [[5.846, 0.0, 0.0], [0.0, 5.846, 0.0], [0.0, 0.0, 8.162913]], "positions": [[1.24551, 1.677511, 7.776308], [4.219327, 1.296325, 0.003014], [1.626673, 4.549675, 8.1599], [4.60049, 4.168489, 0.386605], [0.201426, 0.383189, 2.040728], [2.536599, 2.725542, 2.040728], [1.24551, 1.677511, 4.468062], [4.219327, 1.296325, 4.078443], [1.626673, 4.549675, 4.08447], [4.60049, 4.168489, 3.694851], [5.644574, -0.383189, 6.122185], [3.309401, 3.120458, 6.122185], [0.0, 0.0, 0.0], [2.923, 2.923, 0.0], [0.0, 0.0, 4.081457], [2.923, 2.923, 4.081457], [2.971712, -0.050022, 2.040728], [0.086932, 2.833002, 2.040728], [2.874288, 0.050022, 6.122185], [-0.086932, 3.012998, 6.122185]]}}], "superlattice": {"thicknesses_A": {"Ba₀.₅Ca₀.₅HfO₃": 22.4, "PbZrO₃": 26.8}, "atoms_held": [1, 3, 6, 8, 11, 14, 17, 20, 23, 26, 29, 31, 34, 36, 39, 42, 45, 48, 51, 53, 56, 59, 63, 66, 70, 73, 76, 79, 82, 85, 89, 92, 95, 98, 102, 105, 108, 111, 115, 118], "structure_before_relaxing_A": {"symbols": ["O", "O", "O", "O", "O", "O", "O", "O", "O", "O", "O", "O", "O", "O", "O", "O", "O", "O", "O", "O", "O", "O", "O", "O", "O", "O", "O", "O", "O", "O", "O", "O", "O", "Hf", "Hf", "Hf", "Hf", "Hf", "Hf", "Hf", "Hf", "Hf", "Hf", "Hf", "Ba", "Ba", "Ba", "Ca", "Ca", "Ca", "Ba", "Ba", "Ca", "Ca", "Ca", "O", "O", "O", "O", "O", "O", "O", "O", "O", "O", "O", "O", "O", "O", "O", "O", "O", "O", "O", "O", "O", "O", "O", "O", "O", "O", "O", "O", "O", "O", "O", "O", "O", "O", "O", "O", "O", "O", "O", "Zr", "Zr", "Zr", "Zr", "Zr", "Zr", "Zr", "Zr", "Zr", "Zr", "Zr", "Zr", "Zr", "Pb", "Pb", "Pb", "Pb", "Pb", "Pb", "Pb", "Pb", "Pb", "Pb", "Pb", "Pb", "Pb"], "cell": [[5.846, 0.0, 0.0], [0.0, 5.846, 0.0], [0.0, 0.0, 49.287856]], "positions": [[1.24551, 1.677511, 48.901251], [1.24551, 1.677511, 7.776308], [1.24551, 1.677511, 15.939221], [4.219327, 1.296325, 8.165927], [4.219327, 1.296325, 16.32884], [1.626673, 4.549675, 49.284843], [1.626673, 4.549675, 8.1599], [1.626673, 4.549675, 16.322813], [4.60049, 4.168489, 8.549518], [4.60049, 4.168489, 16.712431], [0.201426, 0.383189, 2.040728], [0.201426, 0.383189, 10.203641], [0.201426, 0.383189, 18.366554], [2.536599, 2.725542, 2.040728], [2.536599, 2.725542, 10.203641], [2.536599, 2.725542, 18.366554], [1.24551, 1.677511, 4.468062], [1.24551, 1.677511, 12.630975], [1.24551, 1.677511, 20.793888], [4.219327, 1.296325, 4.078443], [4.219327, 1.296325, 12.241356], [4.219327, 1.296325, 20.404269], [1.626673, 4.549675, 4.08447], [1.626673, 4.549675, 12.247383], [1.626673, 4.549675, 20.410296], [4.60049, 4.168489, 3.694851], [4.60049, 4.168489, 11.857764], [4.60049, 4.168489, 20.020677], [5.644574, 5.462811, 6.122185], [5.644574, 5.462811, 14.285098], [3.309401, 3.120458, 6.122185], [3.309401, 3.120458, 14.285098], [3.309401, 3.120458, 22.448011], [-0.0, -0.0, -0.0], [-0.0, -0.0, 8.162913], [-0.0, -0.0, 16.325826], [2.923, 2.923, 8.162913], [2.923, 2.923, 16.325826], [-0.0, -0.0, 4.081457], [-0.0, -0.0, 12.24437], [-0.0, -0.0, 20.407283], [2.923, 2.923, 4.081457], [2.923, 2.923, 12.24437], [2.923, 2.923, 20.407283], [2.971712, 5.795978, 2.040728], [2.971712, 5.795978, 10.203641], [2.971712, 5.795978, 18.366554], [0.086932, 2.833002, 2.040728], [0.086932, 2.833002, 10.203641], [0.086932, 2.833002, 18.366554], [2.874288, 0.050022, 6.122185], [2.874288, 0.050022, 14.285098], [5.759068, 3.012998, 6.122185], [5.759068, 3.012998, 14.285098], [5.759068, 3.012998, 22.448011], [1.268742, 1.652184, 24.200199], [1.268742, 1.652184, 32.458613], [1.268742, 1.652184, 40.717027], [4.191742, 1.270816, 24.825029], [4.191742, 1.270816, 33.083443], [4.191742, 1.270816, 41.341857], [4.191742, 1.270816, 0.312415], [1.654258, 4.575184, 24.200199], [1.654258, 4.575184, 32.458613], [1.654258, 4.575184, 40.717027], [4.577258, 4.193816, 24.825029], [4.577258, 4.193816, 33.083443], [4.577258, 4.193816, 41.341857], [4.577258, 4.193816, 0.312415], [0.409885, 0.046191, 26.577217], [0.409885, 0.046191, 34.835631], [0.409885, 0.046191, 43.094045], [2.513115, 2.969191, 26.577217], [2.513115, 2.969191, 34.835631], [2.513115, 2.969191, 43.094045], [1.268742, 1.652184, 28.954236], [1.268742, 1.652184, 37.21265], [1.268742, 1.652184, 45.471064], [4.191742, 1.270816, 28.329406], [4.191742, 1.270816, 36.58782], [4.191742, 1.270816, 44.846234], [1.654258, 4.575184, 28.954236], [1.654258, 4.575184, 37.21265], [1.654258, 4.575184, 45.471064], [4.577258, 4.193816, 28.329406], [4.577258, 4.193816, 36.58782], [4.577258, 4.193816, 44.846234], [5.436115, 5.799809, 22.44801], [5.436115, 5.799809, 30.706424], [5.436115, 5.799809, 38.964838], [5.436115, 5.799809, 47.223252], [3.332885, 2.876809, 30.706424], [3.332885, 2.876809, 38.964838], [3.332885, 2.876809, 47.223252], [-0.0, -0.0, 24.512614], [-0.0, -0.0, 32.771028], [-0.0, -0.0, 41.029442], [2.923, 2.923, 24.512614], [2.923, 2.923, 32.771028], [2.923, 2.923, 41.029442], [2.923, 2.923, 0.0], [-0.0, -0.0, 28.641821], [-0.0, -0.0, 36.900235], [-0.0, -0.0, 45.158649], [2.923, 2.923, 28.641821], [2.923, 2.923, 36.900235], [2.923, 2.923, 45.158649], [2.966443, 5.772913, 26.577217], [2.966443, 5.772913, 34.835631], [2.966443, 5.772913, 43.094045], [5.802557, 2.849913, 26.577217], [5.802557, 2.849913, 34.835631], [5.802557, 2.849913, 43.094045], [2.879557, 0.073087, 22.44801], [2.879557, 0.073087, 30.706424], [2.879557, 0.073087, 38.964838], [2.879557, 0.073087, 47.223252], [0.043443, 2.996087, 30.706424], [0.043443, 2.996087, 38.964838], [0.043443, 2.996087, 47.223252]]}, "structure_after_relaxing_A": {"symbols": ["O", "O", "O", "O", "O", "O", "O", "O", "O", "O", "O", "O", "O", "O", "O", "O", "O", "O", "O", "O", "O", "O", "O", "O", "O", "O", "O", "O", "O", "O", "O", "O", "O", "Hf", "Hf", "Hf", "Hf", "Hf", "Hf", "Hf", "Hf", "Hf", "Hf", "Hf", "Ba", "Ba", "Ba", "Ca", "Ca", "Ca", "Ba", "Ba", "Ca", "Ca", "Ca", "O", "O", "O", "O", "O", "O", "O", "O", "O", "O", "O", "O", "O", "O", "O", "O", "O", "O", "O", "O", "O", "O", "O", "O", "O", "O", "O", "O", "O", "O", "O", "O", "O", "O", "O", "O", "O", "O", "O", "Zr", "Zr", "Zr", "Zr", "Zr", "Zr", "Zr", "Zr", "Zr", "Zr", "Zr", "Zr", "Zr", "Pb", "Pb", "Pb", "Pb", "Pb", "Pb", "Pb", "Pb", "Pb", "Pb", "Pb", "Pb", "Pb"], "cell": [[5.846, 0.0, 0.0], [0.0, 5.846, 0.0], [0.0, 0.0, 49.287856]], "positions": [[1.41382, 1.547189, 48.968479], [1.24551, 1.677511, 7.776308], [1.240704, 1.679289, 15.953305], [4.219327, 1.296325, 8.165927], [4.221783, 1.29798, 16.386983], [1.664802, 4.568667, 49.080626], [1.626673, 4.549675, 8.1599], [1.636019, 4.556842, 16.289036], [4.60049, 4.168489, 8.549518], [4.601099, 4.162781, 16.70809], [0.293557, 0.280011, 2.051183], [0.201426, 0.383189, 10.203641], [0.252307, 0.325215, 18.376722], [2.443379, 2.821074, 2.044829], [2.536599, 2.725542, 10.203641], [2.502015, 2.810637, 18.387253], [1.235329, 1.674986, 4.460924], [1.24551, 1.677511, 12.630975], [1.242019, 1.710794, 20.771859], [4.238672, 1.318093, 3.980001], [4.219327, 1.296325, 12.241356], [4.235058, 1.305239, 20.307315], [1.636059, 4.561297, 4.171943], [1.626673, 4.549675, 12.247383], [1.661783, 4.576322, 20.620743], [4.587517, 4.165145, 3.705423], [4.60049, 4.168489, 11.857764], [4.649779, 4.153116, 20.016128], [5.61688, 5.476536, 6.126509], [5.644574, 5.462811, 14.285098], [3.319794, 3.088698, 6.120351], [3.309401, 3.120458, 14.285098], [3.428716, 3.135515, 22.444177], [0.005348, -0.048481, 0.008702], [0.0, 0.0, 8.162913], [0.000843, -0.018847, 16.333456], [2.923, 2.923, 8.162913], [2.909894, 2.919894, 16.333276], [-0.006663, -0.036098, 4.079266], [0.0, 0.0, 12.24437], [0.011937, 0.02704, 20.429835], [2.890264, 2.925185, 4.079633], [2.923, 2.923, 12.24437], [2.951508, 2.895324, 20.431576], [2.945476, 5.798201, 2.023948], [2.971712, 5.795978, 10.203641], [2.970154, 5.759862, 18.39257], [-0.022856, 2.694481, 2.096169], [0.086932, 2.833002, 10.203641], [0.04325, 2.782645, 18.35854], [2.879751, 0.061166, 6.120267], [2.874288, 0.050022, 14.285098], [5.756482, 3.013731, 6.126304], [5.759068, 3.012998, 14.285098], [5.852084, 3.141966, 22.362504], [1.16456, 1.740932, 24.058607], [1.268742, 1.652184, 32.458613], [1.267966, 1.648997, 40.707837], [4.131968, 1.240031, 24.680129], [4.191742, 1.270816, 33.083443], [4.194381, 1.269812, 41.314486], [4.39218, 1.429743, 0.268979], [1.626704, 4.575621, 24.189669], [1.654258, 4.575184, 32.458613], [1.648348, 4.567059, 40.745153], [4.534958, 4.217742, 24.821089], [4.577258, 4.193816, 33.083443], [4.589427, 4.179385, 41.322917], [4.601861, 4.229859, 0.419052], [0.395711, -0.109479, 26.53693], [0.409885, 0.046191, 34.835631], [0.367575, 0.162952, 43.101776], [2.552982, 3.055669, 26.539535], [2.513115, 2.969191, 34.835631], [2.51996, 2.755847, 43.095087], [1.293464, 1.62987, 28.929556], [1.268742, 1.652184, 37.21265], [1.310409, 1.607924, 45.506639], [4.216178, 1.292627, 28.362379], [4.191742, 1.270816, 36.58782], [4.209786, 1.280583, 44.87861], [1.637671, 4.556185, 28.919435], [1.654258, 4.575184, 37.21265], [1.649029, 4.567519, 45.416829], [4.544725, 4.227619, 28.286909], [4.577258, 4.193816, 36.58782], [4.571657, 4.195415, 44.870407], [5.475671, 5.537294, 22.441065], [5.46937, 5.707259, 30.690647], [5.436115, 5.799809, 38.964838], [5.481342, 5.9602, 47.245639], [3.328597, 3.036124, 30.693318], [3.332885, 2.876809, 38.964838], [3.296357, 2.837409, 47.220224], [0.002073, 0.061088, 24.472781], [0.0, 0.0, 32.771028], [-0.003218, -0.012223, 41.024354], [2.886002, 2.879041, 24.458785], [2.923, 2.923, 32.771028], [2.934709, 2.952049, 41.024802], [2.973771, 2.935394, 0.006137], [-0.001765, 0.042372, 28.621065], [0.0, 0.0, 36.900235], [-0.01104, -0.054628, 45.16783], [2.918677, 2.875946, 28.625701], [2.923, 2.923, 36.900235], [2.935918, 2.967129, 45.168989], [2.960022, 5.610253, 26.544785], [2.966443, 5.772913, 34.835631], [2.955604, 5.995904, 43.109685], [5.770441, 3.086185, 26.528079], [5.802557, 2.849913, 34.835631], [5.84116, 2.75569, 43.086066], [2.93453, -0.114768, 22.471165], [2.872767, -0.087294, 30.671196], [2.879557, 0.073087, 38.964838], [2.83218, 0.155151, 47.196778], [0.030812, 3.056701, 30.695675], [0.043443, 2.996087, 38.964838], [0.056012, 2.71123, 47.282504]]}}, "run_times": ["r²SCAN relaxation of a strained layer in the DFT code, 4 runs (20 atoms): 27 to 178 s each on 16 vCPUs (AMD EPYC, Intel Xeon).", "r²SCAN bands and permittivity of a strained layer in the DFT code, 2 runs (20 atoms): 106 to 191 s each on 16 vCPUs (Intel Xeon).", "r²SCAN, HSE06, dielectric-dependent hybrid and spin–orbit levels of a strained layer in the DFT code, 2 runs (20 atoms): 105 to 381 s each on 16 vCPUs (AMD EPYC, Intel Xeon).", "r²SCAN relaxation of the superlattice (120 atoms): 685 s on 16 vCPUs (Intel Xeon)."]}